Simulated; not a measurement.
{"formula": "Ba2Pt2Zn", "space_group": "Immm", "property": "Bader charges", "method": {"name": "r²SCAN, with Bader's analysis of the density", "program": "our DFT code", "known_error": "In our tests on over 100 crystals, our DFT code's and VASP's mean charges of an element differed by 0.01 e in the median, and by about 0.3 e at most, in perchlorates, where our DFT code's match a calculation with all the electrons."}, "notes": ["A Bader charge is not an oxidation state: in a salt it's usually smaller, and in an alloy it also counts how the atoms share the space.", "Our own script averages the atoms' charges, and gives any maximum of the density on a bond between two like atoms of a non-metal or metalloid to those atoms.", "Electrons between the atoms, as in an electride, count as an atom's unless the density has a maximum there.", "The values leave out spin–orbit coupling."], "structure": {"cell": {"a": 4.512, "b": 5.867, "c": 9.829}, "sites": [["Ba", "4i", 0, 0, 0.3117], ["Pt", "4g", 0, 0.2362, 0], ["Zn", "2b", 0, 0.5, 0.5]], "relaxed_in": "r²SCAN", "starting_structure": "a calculated one from the Alexandria database"}, "values": {"mean_charges_e": {"Ba": 1.18, "Pt": -1.21, "Zn": 0.07}, "mean_basin_volumes_Å3": {"Ba": 26.9, "Pt": 28.4, "Zn": 19.5}}, "ground_state": {"method": "r²SCAN", "program": "our DFT code", "energy_above_hull_meV_per_atom": 62, "magnetic_order": "none"}, "run_times": {"this_property": ["Our DFT code, r²SCAN single point with Bader charges (5 atoms, 800 k-points): 26 s on 4 vCPUs (Intel Xeon)."]}}